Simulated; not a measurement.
{"formula": "FePt2", "space_group": "Cmcm", "property": "magnetic moments under pressure", "method": {"name": "r²SCAN, from cells of slightly less and more volume with the shape and atoms relaxed, at 0 K", "program": "dft", "known_error": "In our tests of r²SCAN on three strongly magnetic metals, the net moment's fall with pressure was within 12% of the measured one in two of them, but three times too small in YFe₂, and in 29 crystals whose d ln m/d ln V was 1 or more, another meta-GGA found no magnetic order in half, and typically differed by a factor of two in the rest."}, "notes": ["The values leave out spin–orbit coupling.", "The remaining notes are on the crystal's structure and ground state.", "r²SCAN puts the magnetic metals Cr, Fe and Co too low in energy beside many of their compounds, so one that has been made can seem unstable, most of all where that element is among its competing phases.", "r²SCAN can give a metal moments that are too large, or that the real one lacks, and can choose the wrong order."], "caution": "The crystal's structure or ground state is in some doubt; see the notes after the results.", "values": {"log_moment_slope_with_log_volume": 0.52, "hydrostatic_bulk_modulus_GPa": 227}, "structure": {"cell": {"a": 3.81, "b": 11.589, "c": 3.928}, "sites": [["Fe", "4c", 0, 0.0856, 0.25], ["Pt", "4c", 0, 0.4216, 0.25], ["Pt", "4c", 0, 0.746, 0.25]], "relaxed_in": "r²SCAN", "starting_structure": "a calculated one from the Alexandria database"}, "ground_state": {"method": "r²SCAN", "program": "dft", "energy_above_hull_meV_per_atom": 16, "magnetic_order": "ferromagnetic"}, "notes_on_the_results": {"notes": ["With 2% less and more volume (steps of 0.02 in ln V), and the shape and atoms relaxed, in the same magnetic order, the pressure changes by +4.78 and −4.30 GPa, which is a bulk modulus of 227 GPa. Each 1% of volume changes a by 0.29%, b by 0.36% and c by 0.34%.", "The integral of the spin density's size, which is 1.44 μB per atom, changes by −1.04% when squeezed and by +1.05% when stretched, so d ln m/d ln V is 0.52. The net moment changes by −0.040 and +0.041 μB per formula unit.", "The remaining notes are on the crystal's structure and ground state.", "Another structure of this formula, one from Alexandria in space group I4/mmm, lies 13 meV per atom below the crystal."]}, "run_times": {"this_property": ["r²SCAN relaxation in a fixed cell, 6 runs (6 atoms, 972 k-points, spin-polarised): from 15 s (2 steps) to 35 s (4 steps) on 16 vCPUs (AMD EPYC), summing to 2.3 min."]}}